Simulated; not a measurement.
{"formula": "Cs2Br3Cl6", "space_group": "C2/c", "property": "relaxed structure and formation energy", "method": {"name": "r²SCAN+rVV10", "program": "dft"}, "notes": ["The hull is built from a list of measured and predicted phases of these elements, in the same method. Most of those were relaxed by a learned potential and then loosely by DFT, which in a few left the potential's cell as it was.", "A label such as Br1 counts that element's sites, in the structure's order.", "The formation energy is relative to bcc Cs, solid Br₂ and Cl₂ molecules.", "r²SCAN+rVV10 can choose the wrong magnetic order, or give one to a crystal that really has none."], "caution": "Some of these results are doubtful; see the notes after them.", "values": {"formation_energy_eV_per_atom": -0.944, "energy_above_hull_meV_per_atom": 72, "cohesive_energy_eV_per_atom": 2.21, "band_gap_eV": 0.2, "gap_is_direct": false, "least_direct_gap_eV": 0.24, "density_g_per_cm3": 3.28, "volume_Å3_per_atom": 33.1, "magnetic_order": "ferromagnetic", "kind_of_order_is_decided_in_this_method": false, "net_moment_μB_per_formula_unit": 1.0, "dimensions_of_bonding": 3, "is_polar": false, "nearest_neighbours_Å": {"Br–Cl": 2.34, "Cs–Cl": 3.41}, "neighbours": {"Cs": "9 Cl at 3.41 to 3.84 Å and 2 Br at 3.98 and 4.01 Å [1 more Br at 4.77 Å]", "Br1": "2 Cl at 2.37 Å (180° apart)", "Br2": "2 Cl at 2.34 and 2.41 Å (177° apart) and 2 Cs at 3.98 and 4.01 Å", "Cl1": "1 Br at 2.37 Å and 3 Cs (1 at 3.46, 1 at 3.53 and 1 at 3.71 Å)", "Cl2": "1 Br at 2.34 Å and 2 Cs at 3.41 and 3.47 Å", "Cl3": "1 Br at 2.41 Å and 4 Cs at 3.59 to 3.84 Å"}, "lowest_mixture_of_other_formulas": [{"formula": "CsBrCl2", "space_group": "R-3m", "share_of_atoms": 0.727, "formation_energy_eV_per_atom": -1.338, "structure_is_by_analogy": true}, {"formula": "BrCl", "space_group": "Cmcm", "share_of_atoms": 0.182, "formation_energy_eV_per_atom": -0.132, "structure_is_from": "the Materials Project"}, {"formula": "Cl2", "space_group": "Cmce", "share_of_atoms": 0.091, "formation_energy_eV_per_atom": -0.207, "structure_is_from": "the Materials Project"}], "energy_above_that_mixture_meV_per_atom": 72}, "structure": {"cell": {"a": 19.589, "b": 5.026, "c": 15.146, "beta": 102.37}, "sites": [["Cs", "8f", 0.1408, 0.258, 0.0106], ["Br", "4e", 0, 0.253, 0.25], ["Br", "8f", 0.1602, 0.4966, 0.7646], ["Cl", "8f", 0.0259, 0.2516, 0.41], ["Cl", "8f", 0.1, 0.2338, 0.6458], ["Cl", "8f", 0.2181, 0.7563, 0.8929]], "relaxed_in": "r²SCAN+rVV10", "before_relaxation": {"source": "a calculated one from the Alexandria database", "space_group": "C2/c", "cell": {"a": 20.209, "b": 6.19, "c": 17.227, "beta": 112.34}, "sites": [["Cs", "8f", 0.1083, 0.2391, 0.0137], ["Br", "4e", 0, 0.2607, 0.25], ["Br", "8f", 0.1492, 0.3587, 0.7576], ["Cl", "8f", 0.0396, 0.2581, 0.3988], ["Cl", "8f", 0.0894, 0.2699, 0.6111], ["Cl", "8f", 0.2104, 0.4466, 0.9013]]}}, "notes_on_the_results": {"notes": ["DFT reaches this structure both by itself and after a learned potential has taken the relaxation's first steps. No distortion of lower symmetry was looked for, except any that an order of spins or orbitals brings, so the crystal may be unstable against one.", "Another state ties with parallel spins, which are shown by convention.", "The crystal's relaxation moved far from the starting structure.", "The magnetic order is undecided, since the lowest states are too close to rank with confidence.", "The gap depends on the order: in r²SCAN+rVV10 and on the same k-points, another state, with opposed spins and no net moment, has a gap that is 0.09 eV wider.", "The band gap is indirect, from a point near k = (0.01, 0.51, 0.01) to the zone-boundary point k = (1, 0, 0). Both edges of the gap belong to the minority spin. The least direct gap within one spin lies at the zone-boundary point k = (1, 0, 0). Here k is in the reciprocal axes of the conventional cell.", "In r²SCAN+rVV10, a gap as narrow as this crystal's is often half the real one, or less."], "on_the_method": {"known_error": "On compounds with a large volume per atom in our tests, it missed measured formation enthalpies by 0.06 eV per atom and volumes by 1.7% on average. Its competing phases and elements may have used any of our builds. Put on one zero, their energies agreed within 0.13 meV per atom in nine of ten, but about one magnetic run in fifty ended in another state."}}, "run_times": {"relaxation_and_ground_state": ["The learned potential PET-MAD, first guess at the structure, which DFT may not use (22 atoms): 19 s on 4 vCPUs (Intel Xeon).", "r²SCAN+rVV10 single point, 23 runs: from 8 s (22 atoms, 36 k-points, light settings) to 85 s (44 atoms, 40 k-points, spin-polarised) on 16 vCPUs, summing to 12 min.", "r²SCAN+rVV10 relaxation, 4 runs (22 atoms, spin-polarised): from 22 s (15 k-points, 2 steps) to 2.2 min (60 k-points, 17 steps) on 16 vCPUs (Intel Xeon), summing to 4.3 min.", "r²SCAN+rVV10 single point with band energies, 2 runs (22 atoms, 80 k-points, spin-polarised): 71 s (bands at 32 k-points) and 1.9 min (bands at 77 k-points) on 16 vCPUs (Intel Xeon).", "Together these used 5.3 vCPU-hours."]}}